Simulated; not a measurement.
{"formula": "HgI3", "space_group": "C2", "property": "relaxed structure and formation energy", "method": {"name": "r²SCAN+rVV10", "program": "dft"}, "notes": ["The values with spin–orbit coupling rest on a further run, with no atom moved. All the others leave it out.", "The hull is built from a list of measured and predicted phases of these elements, in the same method. Most of those were relaxed by a learned potential and then loosely by DFT, which in a few left the potential's cell as it was.", "A label such as I1 counts that element's sites, in the structure's order.", "The gap of a halide in r²SCAN+rVV10 is typically 25 to 35% too narrow, by our tests.", "With spin–orbit coupling a gap in r²SCAN+rVV10 is usually too narrow, so it needn't be nearer the real one than the gap without."], "caution": "Some of these results are doubtful; see the notes after them.", "values": {"formation_energy_eV_per_atom": -0.241, "energy_above_hull_meV_per_atom": 8, "cohesive_energy_eV_per_atom": 1.52, "band_gap_eV": 1.77, "gap_is_direct": false, "least_direct_gap_eV": 1.94, "density_g_per_cm3": 5.97, "volume_Å3_per_atom": 40.42, "magnetic_order": "none", "formation_energy_with_spin_orbit_eV_per_atom": -0.241, "band_gap_with_spin_orbit_eV": 1.56, "least_direct_gap_with_spin_orbit_eV": 1.66, "dimensions_of_bonding": 3, "is_polar": true, "nearest_neighbours_Å": {"Hg–I": 2.82, "I–I": 2.93}, "neighbours": {"Hg": "4 I (3 at 2.82 and 1 at 2.85 Å) [HgI₄ tetrahedron, angles 101 to 126°]", "I1": "2 Hg at 2.82 Å (96° apart)", "I2": "2 I at 2.93 Å (178° apart)", "I3": "2 Hg at 2.82 Å (99° apart)", "I4": "1 Hg at 2.85 Å and 1 I at 2.93 Å (Hg–I–I 94°)"}, "lowest_mixture_of_other_formulas": [{"formula": "HgI2", "space_group": "Cmc2_1", "share_of_atoms": 0.75, "formation_energy_eV_per_atom": -0.332, "structure_is_from": "the Materials Project"}, {"formula": "I2", "share_of_atoms": 0.25}], "energy_above_that_mixture_meV_per_atom": 8}, "structure": {"cell": {"a": 12.487, "b": 6.898, "c": 8.508, "beta": 118.06}, "sites": [["Hg", "4c", 0.1863, 0, 0.0804], ["I", "2a", 0, 0.7259, 0], ["I", "2b", 0, 0.7549, 0.5], ["I", "4c", 0.1089, 0.2548, 0.788], ["I", "4c", 0.2364, 0.2625, 0.3658]], "relaxed_in": "r²SCAN+rVV10", "before_relaxation": {"source": "a calculated one from the Open Quantum Materials Database", "space_group": "C2", "cell": {"a": 13.744, "b": 6.753, "c": 10.41, "beta": 123.37}, "sites": [["Hg", "4c", 0.1881, 0, 0.0806], ["I", "2a", 0, 0.7373, 0], ["I", "2b", 0, 0.7257, 0.5], ["I", "4c", 0.114, 0.2539, 0.8245], ["I", "4c", 0.2464, 0.2278, 0.3469]]}}, "notes_on_the_results": {"notes": ["DFT reaches this structure both by itself and after a learned potential has taken the relaxation's first steps. No distortion of lower symmetry was looked for, except any that an order of spins or orbitals brings, so the crystal may be unstable against one.", "Through its 4 I, Hg shares corners with 3 Hg (Hg–I–Hg 96 to 99°).", "The formation energy is relative to solid Hg and solid I₂.", "Learned potentials relaxed some other structures of this formula and put them higher, and DFT didn't calculate them, so one may still be lower.", "No moments survive from a start with parallel spins.", "The band gap is indirect, from the zone-boundary point k = (1, 0, 0) to a point near k = (0.33, 0, −0.07). The least direct gap lies at the zone-boundary point k = (1, 0, 0). Here k is in the reciprocal axes of the conventional cell."], "on_the_method": {"known_error": "On compounds with a large volume per atom in our tests, it missed measured formation enthalpies by 0.06 eV per atom and volumes by 1.7% on average. Its competing phases and elements may have used any of our builds. Put on one zero, their energies agreed within 0.13 meV per atom in nine of ten, but about one magnetic run in fifty ended in another state."}}, "run_times": {"relaxation_and_ground_state": ["The learned potential PET-MAD, first guess at the structure, which DFT may not use (8 atoms): 14 s on 4 vCPUs (AMD EPYC).", "r²SCAN+rVV10 single point, 3 runs (8 atoms): from 12 s (3×3×3 k-mesh) to 66 s (30 k-points, spin-polarised) on 4 vCPUs (Intel Xeon), summing to 2.3 min.", "r²SCAN+rVV10 relaxation, 2 runs (8 atoms): 19 s (30 k-points, 10 steps) and 28 s (120 k-points, 2 steps) on 16 vCPUs (Intel Xeon).", "r²SCAN+rVV10 relaxation, 3 runs (8 atoms): from 15 s (3×3×3 k-mesh, 2 steps) to 29 s (18 k-points, 7 steps) on 4 vCPUs (Intel Xeon), summing to 64 s.", "r²SCAN+rVV10 single point with band energies (8 atoms, 30 k-points, bands at 76 k-points): 25 s on 16 vCPUs (Intel Xeon).", "r²SCAN+rVV10 single point with band energies (8 atoms, 30 k-points, bands at 40 k-points): 32 s on 4 vCPUs (Intel Xeon).", "r²SCAN+rVV10+SOC single point with band energies, 2 runs (8 atoms, 3×3×3 k-mesh): 47 s (with a search for the band edges over many further k-points) and 49 s (bands at 12 k-points) on 16 vCPUs (Intel Xeon).", "Together these used 61 vCPU-minutes."]}}